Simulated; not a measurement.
{"subject": "Diffusion of Mg along the Σ9 (111)/(-1-15)[1-10] asymmetric tilt boundary of Cu (fcc)", "series": ["Solutes and the host's own atoms diffusing along the Σ9 (111)/(-1-15)[1-10] asymmetric tilt boundary of Cu (fcc), in which the moving element changes", "Diffusion of Mg along grain boundaries of Cu (fcc), in which the boundary changes", "Diffusion of Mg along the Σ9 (111)/(-1-15)[1-10] asymmetric tilt boundary of metals, in which the host changes"], "method": "Plane-wave PAW r²SCAN, at a cutoff of 450 eV, with no spin–orbit coupling, zero-point energy, tunnelling or entropy. The periodic cell has 216 sites and one defect, 7.6 Å from its images. Its size is fixed, as are the atoms at its second boundary, 13.3 Å away on one side and 11.8 Å on the other side. The perfect crystal's cell has 108 sites, and meshes that are about as dense. A learned potential proposed the defect's forms and the hops between them, some of several atoms at once, within about 4.5 Å of the boundary. An optimiser of ours then relaxed on r²SCAN's forces the forms that might be lowest, and the forms and saddles of the lowest routes, aiming at 0.03 eV/Å, on 3 k-points and with a Gaussian smearing of 0.25 eV. Those runs had no spin. It passed by those of the host's hops that the potential, corrected by the case's DFT results, put about 0.3 eV or more under their route's top. For some lesser hop it found only a path that stays under the route's top, and no saddle. Hops in which atoms pass from site to site in a ring round the cell were left out. Each relaxed hop was traced from end to end, in steps that move no atom by more than about 1 Å, so a short one may have no points but its ends and its top. No frequencies were calculated. Each energy is a single point on 24 k-points, with a search for lower electronic states, extrapolated from a smearing of 0.15 eV. There the program solves a few k-points and interpolates to the rest, and the search's trials take a coarser mesh. The other methods are such single points on r²SCAN's deciding structures, on 24 k-points, scaled to their own volume of Cu: PBEsol (360 eV, lengths × 0.9964) and RPBE (360 eV, lengths × 1.0269). Lengths, charges and moments are r²SCAN's. A route is a chain of hops that carries Mg on without end, at least partly along the named direction, and its migration barrier is its highest point over that defect's lowest form. A guest and its vacancy or extra atom travel together, within about half the cell's width, so routes on which they part are left out. Each activation energy counts from the lowest state in its own cell, so where the boundary binds the mover it can have a higher one than the crystal and still carry more. An activation energy adds the cost of forming that defect from the lowest state of Mg in the same cell, with the host's atoms taken from or given to the perfect crystal.", "known_errors": "In random cases without a gap, a second search, twice as hard and on another potential, changed the easiest direction's value by 0.03 eV on average (2% of the mean value), and by over 0.1 eV in 4 of 32, and the other direction's by 0.02 eV on average (1% of the mean value), and by over 0.1 eV in 3 of 32. In tests, mostly of metals' grain boundaries, a new search in a cell of about twice the area changed the easiest direction's value by 0.15 eV on average (8% of the mean value), and by over 0.1 eV in 7 of 12, and the other direction's by 0.13 eV on average (6% of the mean value), and by over 0.1 eV in 3 of 11. One ordered boundary or interface at 0 K isn't a real one, which is more disordered and has many routes.", "lab_check": "This sort missed its lab check, of activation energies in metals. Differences between guests in one metal were off by 0.41 eV, or 148% of their measured size. Differences between metals' self-diffusion were off by 0.50 eV, or 54% of their measured size. Most guests' measurements are of the triple product, which includes segregation, and were compared with the route's top over the guest in the perfect crystal. The median of three of our higher-energy boundaries stood for a polycrystal. Each was taken in its easiest direction, though a real polycrystal needs the harder ones too.", "clean_boundary": {"method": "r²SCAN", "crystal": "fcc", "sigma": 9, "disorientation_deg": 38.94, "energy_J_m2": 0.731, "excess_volume_A": 0.14, "work_of_separation_J_m2": 2.71, "roomiest_hole_radius_A": 1.91, "roomiest_hole_radius_in_the_bulk_A": 1.79, "repeat_in_coincidence_cells": 2, "found_by": "A search of 11,649 trials on interatomic potentials, ranked by the learned PET-MAD, varied the grains' slide, the boundary's number of atoms and its repeat, at the crystal's composition. r²SCAN relaxed the lowest candidates, and this is the lowest of those that ended soundly, or the simplest that ties with it. Another form lies within 3% of its energy. A candidate whose thin grains transformed to their middles fell lower, so this form is metastable in this cell."}, "doubts": ["Some of these results are doubtful; see the notes after them."], "in_the_perfect_crystal": [{"defect": "Mg on a site", "searched": {"PET-MAD": {"starts": 5, "forms": 1}, "r²SCAN": {"forms": 1}}, "forms": [{"form": "A", "Mg": {"neighbours_A": {"Cu": [2.58, 2.58, 2.58, 2.58, 2.58, 2.58, 2.58, 2.58, 2.58, 2.58, 2.58, 2.58]}, "next_atom_beyond_those_A": 3.57, "Voronoi_volume_A3": 12.2, "from_the_nearest_Cu_site_A": 0.0, "Bader_charge_e": 1.59}, "over_the_lowest_form_eV": {"r²SCAN": 0.0}}], "lowest_form_over_the_lowest_state_of_Mg_here_eV": {"r²SCAN": 0.0, "PBEsol": 0.0, "RPBE": 0.0}}, {"defect": "Mg in place of Cu, with one Cu vacancy", "searched": {"PET-MAD": {"starts": 20, "forms": 6, "paths": 9}, "r²SCAN": {"forms": 2, "paths": 2, "further_tops_looked_at": 1}}, "forms": [{"form": "A", "Mg": {"neighbours_A": {"Cu": [2.53, 2.53, 2.53, 2.53, 2.57, 2.57, 2.66, 2.66, 2.66, 2.66, 2.74]}, "next_atom_beyond_those_A": 3.36, "Voronoi_volume_A3": 13.7, "from_the_nearest_Cu_site_A": 0.22, "Bader_charge_e": 1.58}, "emptiest_Cu_site_before_it_was_emptied": {"neighbours_A": {"Cu": [2.53, 2.53, 2.53, 2.53, 2.53, 2.53, 2.53, 2.53, 2.53, 2.53, 2.53, 2.53]}, "next_atom_beyond_those_A": 3.58, "Voronoi_volume_A3": 11.4}, "nearest_atom_to_that_site_now_A": 2.31, "Mg_to_that_A": 2.31, "over_the_lowest_form_eV": {"r²SCAN": 0.0}}, {"form": "B", "Mg": {"neighbours_A": {"Cu": [2.57, 2.58, 2.58, 2.58, 2.58, 2.58, 2.58, 2.59, 2.59, 2.59, 2.59, 2.59]}, "next_atom_beyond_those_A": 3.55, "Voronoi_volume_A3": 12.2, "from_the_nearest_Cu_site_A": 0.02, "Bader_charge_e": 1.59}, "emptiest_Cu_site_before_it_was_emptied": {"neighbours_A": {"Cu": [2.53, 2.53, 2.53, 2.53, 2.53, 2.53, 2.53, 2.53, 2.53, 2.53, 2.53, 2.53]}, "next_atom_beyond_those_A": 3.58, "Voronoi_volume_A3": 11.4}, "nearest_atom_to_that_site_now_A": 2.46, "Mg_to_that_A": 4.36, "over_the_lowest_form_eV": {"r²SCAN": 0.14}}], "lowest_form_over_the_lowest_state_of_Mg_here_eV": {"r²SCAN": 1.02, "PBEsol": 1.09, "RPBE": 0.89}, "main_hops": [{"hop": 1, "between_forms": ["A", "A"], "atoms_that_move_A": [["Mg", 2.08]], "Mg_at_the_top": {"neighbours_A": {"Cu": [2.42, 2.42, 2.42, 2.42, 2.77, 2.77, 2.77, 2.77]}, "next_atom_beyond_those_A": 3.29, "Voronoi_volume_A3": 15.1, "Bader_charge_e": 1.58}, "top_over_its_two_ends_eV": {"r²SCAN": [0.35, 0.35]}, "top_over_the_lowest_form_eV": {"r²SCAN": 0.35}}, {"hop": 2, "between_forms": ["A", "B"], "atoms_that_move_A": [["Cu", 2.44]], "Cu_at_the_top": {"neighbours_A": {"Cu": [2.33, 2.34, 2.34, 2.34]}, "next_atom_beyond_those_A": 2.7, "Voronoi_volume_A3": 14.4, "Bader_charge_e": 0.04}, "top_over_its_two_ends_eV": {"r²SCAN": [0.77, 0.63]}, "top_over_the_lowest_form_eV": {"r²SCAN": 0.77}}], "lowest_route_in_any_direction": {"hops_in_a_repeat": 7, "repeat_A": 2.53, "highest_hop": 2, "migration_barrier_eV": {"r²SCAN": 0.77, "PBEsol": 0.79, "RPBE": 0.66}}}, {"defect": "Mg as an interstitial, or on a site beside an interstitial Cu atom", "not_calculated": "The learned potential put this defect's forms, and any routes that it found, over 1 eV above another's."}], "at_the_boundary": [{"defect": "Mg on a site", "searched": {"PET-MAD": {"starts": 42, "forms": 26}, "r²SCAN": {"forms": 3}}, "forms": [{"form": "A", "Mg": {"height_A": 1.06, "neighbours_A": {"Cu": [2.57, 2.57, 2.59, 2.59, 2.67, 2.68, 2.68, 2.68, 2.81, 2.81, 2.84, 2.84, 2.93, 3.12]}, "next_atom_beyond_those_A": 3.82, "Voronoi_volume_A3": 13.5, "from_the_nearest_Cu_site_A": 0.12, "Bader_charge_e": 1.59}, "over_the_lowest_form_eV": {"r²SCAN": 0.0}}], "lowest_form_over_the_lowest_state_of_Mg_here_eV": {"r²SCAN": 0.0, "PBEsol": 0.0, "RPBE": 0.0}}, {"defect": "Mg in place of Cu, with one Cu vacancy", "searched": {"PET-MAD": {"starts": 292, "forms": 280, "paths": 569}, "r²SCAN": {"forms": 45, "paths": 28, "further_tops_looked_at": 16}}, "forms": [{"form": "A", "Mg": {"height_A": 1.33, "neighbours_A": {"Cu": [2.61, 2.61, 2.65, 2.65, 2.65, 2.66, 2.75, 2.75, 2.98, 2.99, 3.0, 3.09, 3.1]}, "next_atom_beyond_those_A": 3.3, "Voronoi_volume_A3": 15.5, "from_the_nearest_Cu_site_A": 0.45, "Bader_charge_e": 1.59}, "emptiest_Cu_site_before_it_was_emptied": {"height_A": 2.74, "neighbours_A": {"Cu": [2.43, 2.45, 2.53, 2.53, 2.53, 2.53, 2.54, 2.54, 2.57, 2.57, 2.57, 2.57]}, "next_atom_beyond_those_A": 3.5, "Voronoi_volume_A3": 11.4}, "nearest_atom_to_that_site_now_A": 1.4, "Mg_to_that_A": 4.2, "host_atoms_well_off_their_sites": 5, "over_the_lowest_form_eV": {"r²SCAN": 0.0}}, {"form": "B", "Mg": {"height_A": 0.24, "neighbours_A": {"Cu": [2.48, 2.6, 2.6, 2.74, 2.75, 2.85, 2.86, 2.92, 2.93, 2.98, 3.01, 3.02]}, "next_atom_beyond_those_A": 3.3, "Voronoi_volume_A3": 15.9, "from_the_nearest_Cu_site_A": 1.05, "Bader_charge_e": 1.6}, "emptiest_Cu_site_before_it_was_emptied": {"height_A": 1.55, "neighbours_A": {"Cu": [2.4, 2.47, 2.47, 2.52, 2.52, 2.53, 2.53, 2.53, 2.56, 2.57, 2.57]}, "next_atom_beyond_those_A": 3.41, "Voronoi_volume_A3": 11.8}, "nearest_atom_to_that_site_now_A": 1.36, "Mg_to_that_A": 1.36, "over_the_lowest_form_eV": {"r²SCAN": 0.0}}, {"form": "C", "Mg": {"height_A": 2.87, "neighbours_A": {"Cu": [2.63, 2.63, 2.65, 2.65, 2.66, 2.66, 2.78, 2.78, 2.92, 2.97, 2.98, 3.07, 3.08]}, "next_atom_beyond_those_A": 3.41, "Voronoi_volume_A3": 15.5, "from_the_nearest_Cu_site_A": 0.66, "Bader_charge_e": 1.59}, "emptiest_Cu_site_before_it_was_emptied": {"height_A": 2.79, "neighbours_A": {"Cu": [2.43, 2.44, 2.44, 2.51, 2.51, 2.53, 2.53, 2.56, 2.56, 2.56, 2.56]}, "next_atom_beyond_those_A": 3.5, "Voronoi_volume_A3": 11.7}, "nearest_atom_to_that_site_now_A": 1.83, "Mg_to_that_A": 1.83, "over_the_lowest_form_eV": {"r²SCAN": 0.04}}, {"form": "D", "Mg": {"height_A": 2.93, "neighbours_A": {"Cu": [2.6, 2.6, 2.63, 2.63, 2.65, 2.65, 2.7, 2.7, 2.96, 2.97, 3.06, 3.08, 3.09, 3.25]}, "next_atom_beyond_those_A": 3.89, "Voronoi_volume_A3": 15.2, "from_the_nearest_Cu_site_A": 0.55, "Bader_charge_e": 1.58}, "emptiest_Cu_site_before_it_was_emptied": {"height_A": 1.53, "neighbours_A": {"Cu": [2.42, 2.42, 2.42, 2.51, 2.51, 2.53, 2.53, 2.53, 2.53, 2.61, 2.61, 2.94]}, "next_atom_beyond_those_A": 3.5, "Voronoi_volume_A3": 11.5}, "nearest_atom_to_that_site_now_A": 1.9, "Mg_to_that_A": 1.9, "over_the_lowest_form_eV": {"r²SCAN": 0.2}}, {"form": "E", "Mg": {"height_A": 1.06, "neighbours_A": {"Cu": [2.47, 2.49, 2.59, 2.62, 2.74, 2.78, 2.78, 2.84, 2.84, 2.86, 2.91, 2.93, 3.13]}, "next_atom_beyond_those_A": 3.61, "Voronoi_volume_A3": 15.2, "from_the_nearest_Cu_site_A": 0.32, "Bader_charge_e": 1.59}, "emptiest_Cu_site_before_it_was_emptied": {"height_A": 1.18, "neighbours_A": {"Cu": [2.43, 2.46, 2.46, 2.53, 2.53, 2.57, 2.57, 2.66, 2.66, 2.76, 2.82, 2.82, 2.94]}, "next_atom_beyond_those_A": 3.51, "Voronoi_volume_A3": 12.3}, "nearest_atom_to_that_site_now_A": 2.24, "Mg_to_that_A": 2.24, "over_the_lowest_form_eV": {"r²SCAN": 0.3}}, {"form": "F", "Mg": {"height_A": 0.9, "neighbours_A": {"Cu": [2.48, 2.49, 2.56, 2.58, 2.65, 2.69, 2.69, 2.76, 2.77, 2.78, 2.86]}, "next_atom_beyond_those_A": 3.18, "Voronoi_volume_A3": 14.3, "from_the_nearest_Cu_site_A": 0.66, "Bader_charge_e": 1.58}, "emptiest_Cu_site_before_it_was_emptied": {"height_A": 2.2, "neighbours_A": {"Cu": [2.41, 2.41, 2.45, 2.46, 2.46, 2.47, 2.47, 2.53, 2.53, 2.54, 2.54]}, "next_atom_beyond_those_A": 3.13, "Voronoi_volume_A3": 11.1}, "nearest_atom_to_that_site_now_A": 1.75, "Mg_to_that_A": 1.75, "host_atoms_well_off_their_sites": 2, "over_the_lowest_form_eV": {"r²SCAN": 0.5}}, {"form": "G", "Mg": {"height_A": 1.06, "neighbours_A": {"Cu": [2.49, 2.53, 2.53, 2.57, 2.59, 2.62, 2.69, 2.79, 2.79, 2.8, 2.83, 2.86, 2.86]}, "next_atom_beyond_those_A": 3.35, "Voronoi_volume_A3": 13.2, "from_the_nearest_Cu_site_A": 0.14, "Bader_charge_e": 1.59}, "emptiest_Cu_site_before_it_was_emptied": {"height_A": 0.7, "neighbours_A": {"Cu": [2.4, 2.43, 2.52, 2.53, 2.53, 2.53, 2.53, 2.54, 2.54, 2.6, 2.6]}, "next_atom_beyond_those_A": 3.49, "Voronoi_volume_A3": 11.8}, "nearest_atom_to_that_site_now_A": 2.17, "Mg_to_that_A": 3.49, "over_the_lowest_form_eV": {"r²SCAN": 0.53}}, {"form": "H", "Mg": {"height_A": 0.35, "neighbours_A": {"Cu": [2.47, 2.47, 2.48, 2.49, 2.55, 2.55, 2.56, 2.56, 2.6, 2.62]}, "next_atom_beyond_those_A": 3.0, "Voronoi_volume_A3": 12.4, "from_the_nearest_Cu_site_A": 0.04, "Bader_charge_e": 1.57}, "emptiest_Cu_site_before_it_was_emptied": {"height_A": 0.7, "neighbours_A": {"Cu": [2.4, 2.43, 2.52, 2.53, 2.53, 2.53, 2.53, 2.54, 2.54, 2.6, 2.6]}, "next_atom_beyond_those_A": 3.49, "Voronoi_volume_A3": 11.8}, "nearest_atom_to_that_site_now_A": 2.17, "Mg_to_that_A": 3.59, "over_the_lowest_form_eV": {"r²SCAN": 0.95}}, {"form": "I", "Mg": {"height_A": 1.51, "neighbours_A": {"Cu": [2.47, 2.48, 2.48, 2.56, 2.57, 2.57, 2.58, 2.59, 2.6, 2.68, 2.68, 2.92]}, "next_atom_beyond_those_A": 3.47, "Voronoi_volume_A3": 12.3, "from_the_nearest_Cu_site_A": 0.06, "Bader_charge_e": 1.57}, "emptiest_Cu_site_before_it_was_emptied": {"height_A": 3.43, "neighbours_A": {"Cu": [2.42, 2.48, 2.48, 2.53, 2.53, 2.57, 2.57, 2.58, 2.58, 2.58, 2.72, 2.72]}, "next_atom_beyond_those_A": 3.41, "Voronoi_volume_A3": 11.9}, "nearest_atom_to_that_site_now_A": 2.3, "Mg_to_that_A": 3.49, "over_the_lowest_form_eV": {"r²SCAN": 1.06}}], "main_hops": [{"hop": 1, "between_forms": ["E", "E"], "atoms_that_move_A": [["Mg", 1.94]], "Mg_at_the_top": {"height_A": 0.99, "neighbours_A": {"Cu": [2.37, 2.51, 2.63, 2.65, 2.66, 2.67]}, "next_atom_beyond_those_A": 3.02, "Voronoi_volume_A3": 16.5, "Bader_charge_e": 1.59}, "top_over_its_two_ends_eV": {"r²SCAN": [0.17, 0.17]}, "top_over_the_lowest_form_eV": {"r²SCAN": 0.47}}, {"hop": 2, "between_forms": ["one that isn't listed", "G"], "atoms_that_move_A": [["Cu", 2.21]], "Cu_at_the_top": {"height_A": 0.64, "neighbours_A": {"Cu": [2.37, 2.43, 2.47, 2.47, 2.57, 2.67, 2.75, 2.78, 2.88], "Mg": [2.49]}, "next_atom_beyond_those_A": 3.02, "Voronoi_volume_A3": 13.4, "Bader_charge_e": -0.14}, "top_over_the_lowest_form_eV": {"r²SCAN": 0.54}}, {"hop": 3, "between_forms": ["E", "G"], "atoms_that_move_A": [["Cu", 2.0]], "Cu_at_the_top": {"height_A": 0.73, "neighbours_A": {"Cu": [2.43, 2.46, 2.5, 2.51, 2.61, 2.68, 2.78, 2.98], "Mg": [2.76]}, "next_atom_beyond_those_A": 3.12, "Voronoi_volume_A3": 15.0, "Bader_charge_e": -0.03}, "top_over_its_two_ends_eV": {"r²SCAN": [0.32, 0.08]}, "top_over_the_lowest_form_eV": {"r²SCAN": 0.62}}, {"hop": 4, "between_forms": ["D", "one that isn't listed"], "atoms_that_move_A": [["Cu", 2.66]], "Cu_at_the_top": {"height_A": 0.97, "neighbours_A": {"Cu": [2.35, 2.39, 2.42, 2.43, 2.52], "Mg": [2.5]}, "next_atom_beyond_those_A": 2.95, "Voronoi_volume_A3": 15.0, "Bader_charge_e": -0.12}, "top_over_the_lowest_form_eV": {"r²SCAN": 1.34}}, {"hop": 5, "between_forms": ["one that isn't listed", "one that isn't listed"], "atoms_that_move_A": [["Cu", 2.25]], "Cu_at_the_top": {"height_A": 0.5, "neighbours_A": {"Cu": [2.34, 2.35, 2.35, 2.36]}, "next_atom_beyond_those_A": 2.68, "Voronoi_volume_A3": 13.8, "Bader_charge_e": 0.08}, "top_over_the_lowest_form_eV": {"r²SCAN": 1.35}}, {"hop": 6, "between_forms": ["D", "I"], "atoms_that_move_A": [["Cu", 2.5], ["Mg", 1.87]], "Mg_at_the_top": {"height_A": 1.67, "neighbours_A": {"Cu": [2.52, 2.53, 2.53, 2.54, 2.54, 2.55, 2.58, 2.6, 2.62, 2.71, 2.76, 3.07, 3.25]}, "next_atom_beyond_those_A": 3.71, "Voronoi_volume_A3": 12.7, "Bader_charge_e": 1.57}, "top_over_its_two_ends_eV": {"r²SCAN": [1.15, 0.28]}, "top_over_the_lowest_form_eV": {"r²SCAN": 1.35}}, {"hop": 7, "between_forms": ["F", "H"], "atoms_that_move_A": [["Cu", 2.21], ["Cu", 0.95]], "Cu_at_the_top": {"height_A": 1.66, "neighbours_A": {"Cu": [2.28, 2.35, 2.37, 2.44, 2.56, 2.75], "Mg": [2.53]}, "next_atom_beyond_those_A": 2.97, "Voronoi_volume_A3": 13.7, "Bader_charge_e": -0.1}, "top_over_its_two_ends_eV": {"r²SCAN": [0.86, 0.4]}, "top_over_the_lowest_form_eV": {"r²SCAN": 1.36}}], "lowest_route_along_[1-10]": {"hops_in_a_repeat": 5, "repeat_A": {"[1-10]": 2.53, "[11-2]": 0.0}, "highest_hop": 3, "migration_barrier_eV": {"r²SCAN": 0.62, "PBEsol": 0.68, "RPBE": 0.51}}, "lowest_route_along_[11-2]": {"highest_hop": 7, "migration_barrier_eV": {"r²SCAN": 1.36, "PBEsol": 1.41, "RPBE": 1.14}}}, {"defect": "Mg as an interstitial, or on a site beside an interstitial Cu atom", "searched": {"PET-MAD": {"starts": 278, "forms": 101, "paths": 2018}, "r²SCAN": {"forms": 15, "paths": 10, "further_tops_looked_at": 14}}, "forms": [{"form": "A", "Mg": {"height_A": 1.05, "neighbours_A": {"Cu": [2.56, 2.6, 2.65, 2.66, 2.67, 2.69, 2.71, 2.73, 2.79, 2.87, 2.93, 2.93, 2.98, 3.09, 3.13]}, "next_atom_beyond_those_A": 3.86, "Voronoi_volume_A3": 14.1, "from_the_nearest_Cu_site_A": 0.09, "Bader_charge_e": 1.6}, "Cu_atom_farthest_off_a_site": {"height_A": 0.04, "neighbours_A": {"Cu": [2.16, 2.26, 2.28, 2.38, 2.44, 2.49, 2.53, 2.61, 2.69], "Mg": [2.79]}, "next_atom_beyond_those_A": 3.13, "Voronoi_volume_A3": 11.0, "from_the_nearest_Cu_site_A": 1.22}, "Mg_to_that_A": 2.79, "host_atoms_well_off_their_sites": 2, "over_the_lowest_form_eV": {"r²SCAN": 0.0}}, {"form": "B", "Mg": {"height_A": 0.28, "neighbours_A": {"Cu": [2.48, 2.49, 2.51, 2.53, 2.54, 2.55, 2.57, 2.57, 2.6, 2.68, 2.69]}, "next_atom_beyond_those_A": 3.02, "Voronoi_volume_A3": 12.3, "from_the_nearest_Cu_site_A": 0.27, "Bader_charge_e": 1.58}, "Cu_atom_farthest_off_a_site": {"height_A": 0.06, "neighbours_A": {"Cu": [2.17, 2.24, 2.34, 2.37, 2.41, 2.43, 2.54, 2.57, 2.63]}, "next_atom_beyond_those_A": 3.02, "Voronoi_volume_A3": 11.0, "from_the_nearest_Cu_site_A": 1.28}, "Mg_to_that_A": 3.02, "host_atoms_well_off_their_sites": 2, "over_the_lowest_form_eV": {"r²SCAN": 0.75}}, {"form": "C", "Mg": {"height_A": 1.94, "neighbours_A": {"Cu": [2.21, 2.33, 2.45, 2.45, 2.48, 2.48, 2.67, 2.68, 2.75, 2.75]}, "next_atom_beyond_those_A": 3.11, "Voronoi_volume_A3": 11.8, "from_the_nearest_Cu_site_A": 0.89, "Bader_charge_e": 1.56}, "Cu_atom_farthest_off_a_site": {"height_A": 0.04, "neighbours_A": {"Mg": [2.21], "Cu": [2.24, 2.25, 2.34, 2.44, 2.45, 2.53, 2.54]}, "next_atom_beyond_those_A": 2.85, "Voronoi_volume_A3": 10.9, "from_the_nearest_Cu_site_A": 1.31}, "Mg_to_that_A": 2.21, "host_atoms_well_off_their_sites": 1, "over_the_lowest_form_eV": {"r²SCAN": 0.96}}, {"form": "D", "Mg": {"height_A": 1.29, "neighbours_A": {"Cu": [2.5, 2.53, 2.53, 2.54, 2.61, 2.63, 2.69, 2.72, 2.77, 2.77, 2.86, 3.23, 3.27]}, "next_atom_beyond_those_A": 3.69, "Voronoi_volume_A3": 14.4, "from_the_nearest_Cu_site_A": 0.37, "Bader_charge_e": 1.58}, "Cu_atom_farthest_off_a_site": {"height_A": 0.14, "neighbours_A": {"Cu": [2.22, 2.23, 2.3, 2.35, 2.35, 2.43, 2.46], "Mg": [2.5]}, "next_atom_beyond_those_A": 2.79, "Voronoi_volume_A3": 11.0, "from_the_nearest_Cu_site_A": 1.32}, "Mg_to_that_A": 2.5, "host_atoms_well_off_their_sites": 4, "over_the_lowest_form_eV": {"r²SCAN": 2.11}}], "main_hops": [{"hop": 1, "between_forms": ["C", "C"], "atoms_that_move_A": [["Mg", 2.53], ["Cu", 1.34], ["Cu", 1.34]], "Mg_at_the_top": {"height_A": 1.87, "neighbours_A": {"Cu": [2.31, 2.33, 2.36, 2.36, 2.51, 2.52, 2.52, 2.75]}, "next_atom_beyond_those_A": 3.08, "Voronoi_volume_A3": 12.5, "Bader_charge_e": 1.55}, "top_over_its_two_ends_eV": {"r²SCAN": [0.2, 0.2]}, "top_over_the_lowest_form_eV": {"r²SCAN": 1.16}}, {"hop": 2, "between_forms": ["D", "B"], "atoms_that_move_A": [["Cu", 2.8], ["Mg", 1.96]], "Mg_at_the_top": {"height_A": 0.29, "neighbours_A": {"Cu": [2.35, 2.45, 2.5, 2.52, 2.53, 2.55, 2.55, 2.55, 2.57, 2.58, 2.8]}, "next_atom_beyond_those_A": 3.17, "Voronoi_volume_A3": 12.1, "Bader_charge_e": 1.57}, "top_over_its_two_ends_eV": {"r²SCAN": [0.28, 1.64]}, "top_over_the_lowest_form_eV": {"r²SCAN": 2.39}}], "lowest_route_along_[1-10]": {"hops_in_a_repeat": 1, "repeat_A": {"[1-10]": 2.53, "[11-2]": 0.0}, "highest_hop": 1, "migration_barrier_eV": {"r²SCAN": 1.16, "PBEsol": 1.17, "RPBE": 1.02}}, "lowest_route_along_[11-2]": {"highest_hop": 2, "migration_barrier_eV": {"r²SCAN": 2.39, "PBEsol": 2.5, "RPBE": 2.08}}}], "result": {"in the perfect crystal": {"carried_in_r²SCAN_by": "Mg in place of Cu, with one Cu vacancy", "activation_energy_eV": {"r²SCAN": 1.79, "PBEsol": 1.88, "RPBE": 1.54}}, "along [1-10]": {"carried_in_r²SCAN_by": "Mg in place of Cu, with one Cu vacancy", "activation_energy_eV": {"r²SCAN": 1.24, "PBEsol": 1.34, "RPBE": 1.06}}, "along [11-2]": {"carried_in_r²SCAN_by": "Mg in place of Cu, with one Cu vacancy", "activation_energy_eV": {"r²SCAN": 1.98, "PBEsol": 2.08, "RPBE": 1.68}}, "segregation_energy_eV_negative_if_bound": {"r²SCAN": -0.47, "PBEsol": -0.49, "RPBE": -0.4}, "easiest_top_over_the_lowest_state_in_the_perfect_crystal_eV": {"r²SCAN": 0.77, "PBEsol": 0.86, "RPBE": 0.66}, "easiest_direction_less_the_perfect_crystal_eV": {"r²SCAN": -0.55, "PBEsol": -0.54, "RPBE": -0.48}, "agreement": "The methods agree on the sign. In r²SCAN, PBEsol and RPBE the activation energy is lower along the boundary. They span 0.07 eV, or 13% of the largest.", "with_the_segregation_energy_counted": {"about": "That difference plus the segregation energy is the change in the activation energy of the flux of Mg, while it's dilute and in equilibrium with the perfect crystal. A strongly bound one soon fills its sites, and then gains less.", "easiest_direction_less_the_perfect_crystal_eV": {"r²SCAN": -1.01, "PBEsol": -1.02, "RPBE": -0.89}, "agreement": "The methods agree on the sign. In r²SCAN, PBEsol and RPBE that flux has a lower activation energy along the boundary. They span 0.13 eV, or 13% of the largest."}, "log10_rates": {"about": "The common logarithm of (kT/h) exp(−E/kT), per second, with that activation energy as E. The prefactor is assumed, and entropies and correlation are left out, so it may be off by a few powers of ten.", "at_100_C": {"easiest direction": {"r²SCAN": -3.9, "PBEsol": -5.2, "RPBE": -1.4, "spread": 3.8}, "perfect crystal": {"r²SCAN": -11.3, "PBEsol": -12.5, "RPBE": -7.9, "spread": 4.6}}, "at_400_C": {"easiest direction": {"r²SCAN": 3.9, "PBEsol": 3.1, "RPBE": 5.2, "spread": 2.1}, "perfect crystal": {"r²SCAN": -0.3, "PBEsol": -0.9, "RPBE": 1.6, "spread": 2.5}}}}, "structures": {"of": "Mg in place of Cu, with one Cu vacancy, at the boundary, relaxed in r²SCAN", "cell_A": [[7.5851, 0.0, 0.0], [0.0, 13.1378, 0.0], [0.0, 6.1468, 25.0538]], "boundary_at_z_A": 12.53, "symbols": "Cu Cu Cu Cu Cu Cu Cu Cu Cu Cu Cu Cu Cu Cu Cu Cu Cu Cu Cu Cu Cu Cu Cu Cu Cu Cu Cu Cu Cu Cu Cu Cu Cu Cu Cu Cu Cu Cu Cu Cu Cu Cu Cu Cu Cu Cu Cu Cu Cu Cu Cu Cu Cu Cu Cu Cu Cu Cu Cu Cu Cu Cu Cu Cu Cu Cu Cu Cu Cu Cu Cu Cu Cu Cu Cu Cu Cu Cu Cu Cu Cu Cu Cu Cu Cu Cu Cu Cu Cu Cu Cu Cu Cu Cu Cu Cu Cu Cu Cu Cu Cu Cu Cu Cu Cu Cu Cu Cu Cu Cu Cu Cu Cu Cu Cu Cu Cu Cu Cu Cu Cu Cu Cu Cu Cu Cu Cu Cu Cu Cu Cu Cu Cu Cu Cu Cu Cu Cu Cu Cu Cu Cu Cu Cu Cu Cu Cu Cu Cu Cu Cu Cu Cu Cu Cu Cu Cu Cu Cu Cu Cu Cu Cu Cu Cu Cu Cu Cu Cu Cu Cu Cu Cu Cu Cu Cu Cu Cu Cu Cu Cu Cu Cu Cu Cu Cu Cu Cu Cu Cu Cu Cu Cu Cu Cu Cu Cu Cu Cu Cu Cu Cu Cu Cu Cu Cu Cu Cu Cu Cu Cu Cu Cu Cu Mg", "lowest_form_A": [[1.9, 10.55, 0.31], [0.63, 3.9, 0.61], [0.63, 8.4, 0.72], [0.63, 12.74, 0.75], [1.9, 6.12, 0.78], [1.9, 1.79, 0.84], [0.63, 15.67, 23.06], [1.9, 9.43, 23.23], [0.63, 18.06, 23.55], [0.63, 11.55, 23.76], [1.9, 13.73, 23.87], [0.63, 7.41, 23.9], [4.42, 10.55, 0.31], [3.16, 3.9, 0.61], [3.16, 8.4, 0.72], [3.16, 12.74, 0.75], [4.42, 6.12, 0.78], [4.42, 1.79, 0.84], [3.16, 15.67, 23.06], [4.42, 9.43, 23.23], [3.16, 18.06, 23.55], [3.16, 11.55, 23.76], [4.42, 13.73, 23.87], [3.16, 7.41, 23.9], [6.95, 10.55, 0.31], [5.69, 3.9, 0.61], [5.69, 8.4, 0.72], [5.69, 12.74, 0.75], [6.95, 6.12, 0.78], [6.95, 1.79, 0.84], [5.69, 15.67, 23.06], [6.95, 9.43, 23.23], [5.69, 18.06, 23.55], [5.69, 11.55, 23.76], [6.95, 13.73, 23.87], [5.69, 7.41, 23.9], [0.64, 9.9, 2.64], [1.9, 12.02, 2.76], [1.9, 7.67, 2.76], [1.9, 3.29, 2.78], [0.64, 5.45, 2.79], [0.63, 1.07, 2.84], [1.9, 9.15, 4.76], [0.64, 11.31, 4.82], [0.64, 6.95, 4.81], [1.9, 13.48, 4.87], [0.64, 2.55, 4.85], [1.9, 4.75, 4.85], [0.64, 8.42, 6.85], [1.9, 10.58, 6.9], [0.64, 12.76, 6.92], [1.9, 6.22, 6.87], [1.9, 1.82, 6.91], [0.64, 4.01, 6.9], [1.91, 12.04, 8.98], [1.91, 7.7, 8.92], [0.64, 9.86, 8.99], [0.65, 5.49, 8.91], [0.64, 14.24, 8.98], [1.91, 3.28, 8.96], [0.64, 11.31, 11.07], [0.65, 6.97, 10.94], [1.91, 13.5, 11.03], [1.91, 4.74, 10.94], [1.91, 9.17, 11.12], [0.66, 15.72, 11.09], [1.9, 11.97, 13.09], [0.65, 5.44, 12.92], [1.91, 7.62, 13.02], [3.2, 14.2, 13.03], [0.64, 9.82, 13.43], [0.64, 12.84, 14.99], [1.9, 5.98, 14.9], [-0.51, 15.08, 15.11], [1.9, 8.45, 15.27], [1.9, 10.84, 15.67], [0.6, 4.18, 15.93], [1.9, 13.44, 16.92], [0.64, 6.85, 16.8], [0.64, 9.24, 17.3], [1.91, 15.8, 17.35], [0.63, 11.57, 17.86], [1.9, 5.08, 17.96], [0.65, 14.19, 18.9], [1.9, 7.59, 18.84], [0.64, 16.6, 19.43], [1.9, 9.95, 19.4], [1.9, 12.34, 19.92], [0.63, 5.84, 20.03], [1.9, 14.97, 20.91], [0.63, 8.36, 20.98], [0.63, 10.74, 21.44], [1.9, 17.3, 21.51], [0.63, 13.14, 21.88], [1.9, 6.53, 22.04], [3.16, 9.9, 2.64], [4.43, 12.02, 2.76], [4.43, 7.67, 2.76], [4.43, 3.29, 2.78], [3.16, 5.45, 2.79], [3.16, 1.07, 2.84], [4.43, 9.15, 4.76], [3.17, 11.31, 4.82], [3.17, 6.95, 4.81], [4.43, 13.48, 4.87], [3.17, 2.55, 4.85], [4.43, 4.74, 4.85], [3.17, 8.42, 6.85], [4.43, 10.58, 6.89], [3.17, 12.76, 6.92], [4.43, 6.22, 6.87], [4.43, 1.82, 6.91], [3.17, 4.01, 6.9], [4.44, 12.03, 8.98], [4.44, 7.7, 8.92], [3.17, 9.86, 8.99], [3.17, 5.49, 8.91], [3.18, 14.24, 8.98], [4.43, 3.28, 8.95], [3.18, 11.31, 11.06], [3.18, 6.97, 10.94], [4.45, 13.5, 11.02], [4.44, 4.74, 10.94], [4.44, 9.17, 11.12], [3.17, 15.72, 11.09], [4.44, 11.96, 13.1], [3.17, 5.44, 12.91], [4.44, 7.63, 13.01], [5.7, 14.29, 13.07], [3.17, 9.82, 13.43], [3.15, 12.85, 14.99], [4.44, 6.01, 14.89], [4.46, 16.5, 13.17], [4.43, 8.46, 15.27], [4.43, 10.85, 15.67], [3.22, 4.18, 15.94], [4.42, 13.44, 16.96], [3.17, 6.85, 16.8], [3.16, 9.24, 17.3], [4.45, 15.82, 17.44], [3.15, 11.57, 17.87], [4.45, 5.09, 17.96], [3.15, 14.19, 18.9], [4.43, 7.59, 18.83], [3.16, 16.6, 19.43], [4.42, 9.95, 19.4], [4.42, 12.34, 19.92], [3.16, 5.84, 20.03], [4.42, 14.97, 20.91], [3.16, 8.36, 20.98], [3.16, 10.74, 21.44], [4.42, 17.3, 21.52], [3.16, 13.14, 21.88], [4.42, 6.54, 22.04], [5.69, 9.9, 2.64], [6.96, 12.02, 2.76], [6.96, 7.67, 2.76], [6.96, 3.29, 2.78], [5.69, 5.45, 2.79], [5.69, 1.07, 2.84], [6.96, 9.15, 4.76], [5.7, 11.31, 4.82], [5.7, 6.95, 4.81], [6.96, 13.48, 4.87], [5.7, 2.55, 4.85], [6.96, 4.74, 4.85], [5.7, 8.42, 6.85], [6.96, 10.58, 6.9], [5.7, 12.76, 6.92], [6.96, 6.22, 6.87], [6.96, 1.82, 6.91], [5.7, 4.01, 6.9], [6.96, 12.03, 8.98], [6.97, 7.7, 8.92], [5.7, 9.86, 8.99], [5.7, 5.49, 8.91], [5.7, 14.23, 8.97], [6.97, 3.28, 8.95], [5.7, 11.3, 11.06], [5.7, 6.98, 10.94], [6.96, 13.49, 11.02], [6.97, 4.74, 10.94], [6.97, 9.17, 11.12], [5.71, 15.72, 11.05], [6.95, 11.96, 13.1], [5.7, 5.46, 12.91], [6.97, 7.63, 13.01], [8.2, 14.2, 13.03], [5.7, 9.81, 13.44], [6.95, 3.36, 13.17], [5.69, 12.88, 15.0], [6.95, 6.01, 14.89], [4.3, 15.08, 15.12], [6.96, 8.46, 15.27], [6.95, 10.85, 15.67], [5.7, 4.01, 15.65], [6.96, 13.44, 16.96], [5.7, 6.86, 16.79], [5.69, 9.24, 17.3], [6.95, 15.82, 17.44], [5.69, 11.57, 17.88], [6.94, 5.09, 17.96], [5.69, 14.19, 18.92], [6.96, 7.59, 18.83], [5.69, 16.61, 19.46], [6.95, 9.95, 19.4], [6.96, 12.34, 19.91], [5.69, 5.85, 20.04], [6.96, 14.97, 20.91], [5.69, 8.36, 20.98], [5.69, 10.74, 21.44], [6.96, 17.3, 21.52], [5.69, 13.14, 21.88], [6.95, 6.54, 22.04], [1.91, 3.18, 13.85]], "top_of_the_easiest_route_A": [[1.9, 10.55, 0.31], [0.63, 3.9, 0.61], [0.63, 8.4, 0.72], [0.63, 12.74, 0.75], [1.9, 6.12, 0.78], [1.9, 1.79, 0.84], [0.63, 15.67, 23.06], [1.9, 9.43, 23.23], [0.63, 18.06, 23.55], [0.63, 11.55, 23.76], [1.9, 13.73, 23.87], [0.63, 7.41, 23.9], [4.42, 10.55, 0.31], [3.16, 3.9, 0.61], [3.16, 8.4, 0.72], [3.16, 12.74, 0.75], [4.42, 6.12, 0.78], [4.42, 1.79, 0.84], [3.16, 15.67, 23.06], [4.42, 9.43, 23.23], [3.16, 18.06, 23.55], [3.16, 11.55, 23.76], [4.42, 13.73, 23.87], [3.16, 7.41, 23.9], [6.95, 10.55, 0.31], [5.69, 3.9, 0.61], [5.69, 8.4, 0.72], [5.69, 12.74, 0.75], [6.95, 6.12, 0.78], [6.95, 1.79, 0.84], [5.69, 15.67, 23.06], [6.95, 9.43, 23.23], [5.69, 18.06, 23.55], [5.69, 11.55, 23.76], [6.95, 13.73, 23.87], [5.69, 7.41, 23.9], [0.63, 9.9, 2.62], [1.9, 12.03, 2.75], [1.9, 7.67, 2.76], [1.9, 3.29, 2.79], [0.63, 5.45, 2.8], [0.63, 1.08, 2.84], [1.9, 9.15, 4.75], [0.64, 11.32, 4.79], [0.64, 6.94, 4.81], [1.9, 13.5, 4.85], [0.64, 2.56, 4.86], [1.9, 4.74, 4.87], [0.63, 8.42, 6.83], [1.9, 10.59, 6.85], [0.63, 12.78, 6.87], [1.9, 6.22, 6.88], [1.9, 1.83, 6.93], [0.63, 4.01, 6.93], [1.9, 12.06, 8.88], [1.9, 7.71, 8.9], [0.63, 9.85, 8.93], [0.63, 5.5, 8.94], [0.63, 14.26, 8.97], [1.89, 3.27, 9.03], [0.64, 11.33, 10.89], [0.64, 7.04, 10.92], [1.87, 13.49, 10.96], [1.9, 4.76, 10.98], [1.92, 9.24, 11.11], [0.65, 15.68, 11.28], [1.92, 11.83, 12.89], [0.59, 5.59, 12.88], [1.89, 7.74, 13.01], [2.28, 14.27, 13.16], [0.63, 9.84, 13.55], [0.68, 12.78, 14.69], [1.9, 6.1, 14.86], [0.67, 15.12, 15.26], [1.91, 8.5, 15.33], [1.91, 10.89, 15.76], [0.62, 4.33, 15.96], [1.92, 13.42, 16.73], [0.63, 6.88, 16.83], [0.64, 9.28, 17.35], [1.91, 15.82, 17.36], [0.65, 11.64, 17.9], [1.89, 5.12, 18.03], [0.65, 14.15, 18.77], [1.9, 7.62, 18.88], [0.64, 16.58, 19.42], [1.91, 9.99, 19.42], [1.91, 12.38, 19.94], [0.63, 5.84, 20.06], [1.91, 14.94, 20.84], [0.64, 8.38, 21.02], [0.64, 10.76, 21.46], [1.9, 17.28, 21.51], [0.64, 13.16, 21.9], [1.9, 6.53, 22.05], [3.16, 9.9, 2.62], [4.42, 12.03, 2.74], [4.43, 7.67, 2.76], [4.43, 3.29, 2.78], [3.16, 5.45, 2.8], [3.16, 1.08, 2.84], [4.43, 9.16, 4.75], [3.16, 11.32, 4.79], [3.16, 6.94, 4.82], [4.43, 13.5, 4.85], [3.16, 2.56, 4.86], [4.43, 4.74, 4.87], [3.16, 8.42, 6.83], [4.43, 10.6, 6.86], [3.16, 12.79, 6.88], [4.43, 6.22, 6.89], [4.42, 1.83, 6.93], [3.16, 4.01, 6.93], [4.43, 12.08, 8.92], [4.43, 7.71, 8.91], [3.17, 9.86, 8.94], [3.16, 5.5, 8.93], [3.17, 14.25, 9.0], [4.43, 3.27, 9.01], [3.19, 11.37, 10.9], [3.17, 7.04, 10.92], [4.42, 13.6, 11.18], [4.42, 4.72, 10.97], [4.44, 9.24, 11.11], [3.15, 15.71, 11.17], [4.43, 11.86, 12.92], [3.19, 5.62, 12.86], [4.44, 7.74, 13.02], [4.52, 15.73, 13.26], [3.17, 9.84, 13.57], [3.2, 12.72, 14.77], [4.41, 6.11, 14.88], [3.23, 15.1, 15.32], [4.44, 8.51, 15.33], [4.47, 10.9, 15.76], [3.17, 4.33, 16.0], [4.47, 13.42, 16.74], [3.16, 6.88, 16.84], [3.17, 9.28, 17.35], [4.44, 15.82, 17.38], [3.18, 11.64, 17.9], [4.43, 5.12, 18.03], [3.18, 14.15, 18.77], [4.43, 7.62, 18.88], [3.16, 16.58, 19.42], [4.44, 9.99, 19.42], [4.44, 12.39, 19.94], [3.16, 5.84, 20.06], [4.43, 14.94, 20.83], [3.16, 8.38, 21.02], [3.17, 10.76, 21.46], [4.42, 17.28, 21.51], [3.17, 13.16, 21.9], [4.42, 6.53, 22.05], [5.69, 9.9, 2.62], [6.95, 12.03, 2.75], [6.95, 7.67, 2.76], [6.96, 3.29, 2.79], [5.69, 5.44, 2.8], [5.69, 1.08, 2.84], [6.96, 9.15, 4.74], [5.69, 11.32, 4.79], [5.69, 6.94, 4.81], [6.95, 13.5, 4.85], [5.69, 2.56, 4.86], [6.96, 4.75, 4.87], [5.69, 8.42, 6.83], [6.96, 10.59, 6.85], [5.69, 12.79, 6.88], [6.95, 6.22, 6.88], [6.95, 1.83, 6.93], [5.69, 4.01, 6.93], [6.96, 12.06, 8.89], [6.95, 7.71, 8.91], [5.69, 9.87, 8.94], [5.69, 5.49, 8.94], [5.68, 14.25, 9.01], [6.96, 3.27, 9.02], [5.68, 11.36, 10.91], [5.69, 6.99, 10.95], [6.95, 13.5, 10.97], [6.96, 4.74, 10.98], [6.96, 9.23, 11.11], [5.75, 15.71, 11.16], [6.96, 11.88, 12.88], [5.63, 5.48, 12.91], [6.93, 7.72, 13.02], [6.98, 14.42, 13.19], [5.7, 9.86, 13.56], [6.86, 3.63, 13.78], [5.71, 12.79, 14.71], [6.93, 6.1, 14.87], [5.74, 15.13, 15.31], [6.97, 8.51, 15.32], [6.98, 10.92, 15.74], [5.67, 4.33, 15.97], [6.99, 13.42, 16.72], [5.69, 6.88, 16.83], [5.71, 9.28, 17.36], [6.97, 15.82, 17.38], [5.72, 11.64, 17.91], [6.95, 5.12, 18.02], [5.71, 14.16, 18.77], [6.96, 7.62, 18.88], [5.7, 16.58, 19.42], [6.97, 9.98, 19.43], [6.97, 12.38, 19.95], [5.69, 5.84, 20.07], [6.96, 14.94, 20.84], [5.69, 8.38, 21.02], [5.7, 10.76, 21.46], [6.95, 17.28, 21.51], [5.7, 13.16, 21.9], [6.95, 6.53, 22.05], [1.96, 3.56, 13.59]]}, "notes_on_the_results": {"doubts": ["For Mg as an interstitial, or on a site beside an interstitial Cu atom, at the boundary: in this narrow cell it can travel through its periodic image, by a closed row of displaced atoms or by leaving a part of itself behind, which is no lone defect's route. Such forms, and the hops whose proposed paths do so, were set aside. ", "For Mg as an interstitial, or on a site beside an interstitial Cu atom, at the boundary: the host can rebuild around it into a structure that is 1.54 eV lower in r²SCAN, at the relaxations' settings. That was set aside, so its forms here are only metastable, and a route through rebuilt ones might have a lower top."]}, "run_times": ["search for forms and paths on the learned potential PET-MAD, 28 runs (107 to 217 atoms): 3 to 4,138 s each on 8 vCPUs (AMD EPYC, AMD EPYC 9755).", "search for forms and paths on the learned potential PET-MAD, 3 runs (215 to 217 atoms): 7,590 to 28,981 s each on 16 vCPUs (AMD EPYC 9755).", "force constants on the learned potential PET-MAD, from which DFT's optimiser starts, 39 runs (215 to 217 atoms): 99 to 720 s each on 8 vCPUs (AMD EPYC 9755).", "r²SCAN relaxations of forms, paths and saddles in the DFT code, 48 runs (215 to 217 atoms): 10 to 200 s each on one H100.", "r²SCAN single point, with a search for lower electronic states, in the DFT code, 28 runs (107 to 217 atoms): 37 to 84 s each on one H100.", "PBEsol stresses of the perfect crystal, for its lattice, in the DFT code (1 atoms): 4 s on 16 vCPUs (AMD EPYC).", "PBEsol single point, with a search for lower electronic states, in the DFT code, 9 runs (215 to 217 atoms): 28 to 29 s each on one H100.", "RPBE stresses of the perfect crystal, for its lattice, in the DFT code (1 atoms): 5 s on 16 vCPUs (AMD EPYC).", "RPBE single point, with a search for lower electronic states, in the DFT code, 9 runs (215 to 217 atoms): 29 to 36 s each on one H100.", "r²SCAN single point, with a search for lower electronic states, in the DFT code (216 atoms): 69 s on one H200.", "PBEsol single point, with a search for lower electronic states, in the DFT code (216 atoms): 28 s on one H200.", "RPBE single point, with a search for lower electronic states, in the DFT code (216 atoms): 29 s on one H200.", "r²SCAN relaxations of forms, paths and saddles in the DFT code, 5 runs (107 to 108 atoms): 139 to 314 s each on 8 vCPUs (AMD EPYC, AMD EPYC 9755, Intel Xeon).", "PBEsol single point, with a search for lower electronic states, in the DFT code, 4 runs (107 to 108 atoms): 311 to 747 s each on 8 vCPUs (AMD EPYC, AMD EPYC 9755).", "RPBE single point, with a search for lower electronic states, in the DFT code, 4 runs (107 to 108 atoms): 339 to 674 s each on 8 vCPUs (AMD EPYC, AMD EPYC 9755).", "r²SCAN single point, with a search for lower electronic states, in the DFT code (108 atoms): 371 s on 16 vCPUs (AMD EPYC)."]}